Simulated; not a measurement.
{"formula": "K3Tb3HfS8", "space_group": "R-3m", "property": "band gap", "method": {"name": "HSE06, without phonons or spin–orbit coupling, but for the values that name the coupling", "program": "our DFT code", "known_error": "In our tests on six semiconductors with 4f electrons in the core, HSE06's gap was narrower than the measured one, mostly an edge of absorption, by 0.35 eV on average and by up to 0.6."}, "notes": ["Real 4f levels can lie within the gap, and absorb light below it.", "The remaining notes are on the crystal's structure and ground state.", "Tb is calculated as trivalent, with its 4f electrons held in the core, so their moment and levels are left out. Its PAW file is pslibrary's, regenerated with an added f projector that was set by agreement with VASP.", "The ground state's values with spin–orbit coupling are our DFT code's without it, plus the changes that VASP finds in r²SCAN, since our DFT code can't add it with our PAW files that hold 4f electrons in the core."], "values": {"band_gap_eV": 2.83, "gap_type": "direct", "valence_top_at": "Γ", "conduction_bottom_at": "Γ", "least_direct_gap_eV": 2.83, "band_gap_with_spin_orbit_eV": 2.76, "least_direct_gap_with_spin_orbit_eV": 2.76}, "structure": {"cell": {"a": 7.89, "c": 22.151}, "sites": [["K", "9d", 0.5, 0, 0.5], ["Tb", "9e", 0.5, 0, 0], ["Hf", "3a", 0, 0, 0], ["S", "6c", 0, 0, 0.2651], ["S", "18h", 0.1568, 0.8432, 0.065]], "relaxed_in": "r²SCAN+rVV10", "starting_structure": "a calculated one from the Alexandria database"}, "ground_state": {"method": "r²SCAN+rVV10", "program": "our DFT code", "energy_above_hull_meV_per_atom": 5, "band_gap_eV": 2.25, "band_gap_with_spin_orbit_eV": 2.19, "magnetic_order_without_4f_moments": "none"}, "notes_on_the_results": {"notes": ["The gap with spin–orbit coupling is HSE06's, less the 0.07 eV that the coupling takes from the gap in VASP's r²SCAN on this structure. That is only an estimate. The least direct gap with it is estimated in the same way. The coupling can't be added in our DFT code, since our PAW files with 4f electrons in the core are only scalar-relativistic."]}, "run_times": {"this_property": ["Our DFT code, HSE06 single point with band energies (15 atoms, 25 k-points, bands at 3 k-points): 98 s on 16 vCPUs (Intel Xeon)."]}}